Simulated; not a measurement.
{"formula": "ZrNiIrIn", "space_group": "F-43m", "property": "relaxed structure and formation energy", "method": {"name": "r²SCAN", "program": "dft", "known_error": "On magnetic metals in our tests, it missed measured formation enthalpies by 0.08 eV per atom and volumes by 2% on average. Its competing phases and elements may have used any of our builds. Put on one zero, their energies agreed within 0.13 meV per atom in nine of ten, but about one magnetic run in fifty ended in another state."}, "notes": ["A learned potential took the relaxation's first steps, and DFT finished it. No distortion of lower symmetry was looked for, except any that an order of spins or orbitals brings, so the crystal may be unstable against one.", "The values with spin–orbit coupling rest on a further run, with no atom moved and the spins started along c. All the others leave it out.", "The hull is built from a list of measured and predicted phases of these elements, in the same method. Most of those were relaxed by a learned potential and then loosely by DFT, which in a few left the potential's cell as it was.", "In our tests the cohesive energies of 22 transition metals missed by 0.4 eV per atom on average, and a compound carries its elements' errors in proportion.", "Our list of phases has no other structure of this formula, so none was compared."], "caution": "Some of these results are doubtful; see the notes after them.", "values": {"formation_energy_eV_per_atom": -0.571, "energy_above_hull_meV_per_atom": 29, "cohesive_energy_eV_per_atom": 5.54, "band_gap_eV": 0.0, "states_at_fermi_level_per_eV_per_atom": 0.16, "unenhanced_sommerfeld_coefficient_mJ_per_K2_per_mol_of_atoms": 0.38, "density_g_per_cm3": 11.49, "volume_Å3_per_atom": 16.51, "magnetic_order": "antiferromagnetic", "kind_of_order_is_decided_in_this_method": true, "net_moment_μB_per_formula_unit": 0.0, "formation_energy_with_spin_orbit_eV_per_atom": -0.564, "band_gap_with_spin_orbit_eV": 0.0, "states_at_fermi_level_with_spin_orbit_per_eV_per_atom": 0.2, "dimensions_of_bonding": 3, "is_polar": false, "nearest_neighbours_Å": {"Ni–In": 2.78, "Zr–Ir": 2.78, "Zr–Ni": 2.78}, "neighbours": {"Zr": "4 Ir at 2.78 Å, 4 Ni at 2.78 Å and 6 In at 3.21 Å", "Ni": "4 Zr at 2.78 Å, 4 In at 2.78 Å and 6 Ir at 3.21 Å", "Ir": "4 Zr at 2.78 Å, 4 In at 2.78 Å and 6 Ni at 3.21 Å", "In": "4 Ni at 2.78 Å, 4 Ir at 2.78 Å and 6 Zr at 3.21 Å"}, "lowest_mixture_of_other_formulas": [{"formula": "Ir2ZrIn", "space_group": "I4/mmm", "share_of_atoms": 0.375, "formation_energy_eV_per_atom": -0.729, "structure_is_from": "OQMD"}, {"formula": "ZrNi4In", "space_group": "F-43m", "share_of_atoms": 0.375, "formation_energy_eV_per_atom": -0.382, "structure_is_from": "the Materials Project"}, {"formula": "Zr3Ir2In3", "space_group": "P-62m", "share_of_atoms": 0.25, "formation_energy_eV_per_atom": -0.732, "structure_is_from": "OQMD"}], "energy_above_that_mixture_meV_per_atom": 29}, "structure": {"cell": {"a": 6.417}, "sites": [["Zr", "4a", 0, 0, 0], ["Ni", "4c", 0.25, 0.25, 0.25], ["Ir", "4d", 0.75, 0.75, 0.75], ["In", "4b", 0.5, 0.5, 0.5]], "relaxed_in": "r²SCAN", "before_relaxation": {"source": "a calculated one from the Alexandria database", "space_group": "F-43m", "cell": {"a": 6.472}, "sites": [["Zr", "4a", 0, 0, 0], ["Ni", "4c", 0.25, 0.25, 0.25], ["Ir", "4d", 0.75, 0.75, 0.75], ["In", "4b", 0.5, 0.5, 0.5]]}}, "notes_on_the_results": {"notes": ["The states at the Fermi level are averaged over about 0.1 eV. Its bands overlap so little that this average may be what gives it most of them, so they and the Sommerfeld coefficient are only rough.", "The formation energy is relative to ω-Zr (lower in r²SCAN than its usual form), ferromagnetic fcc Ni, fcc Ir and tetragonal In.", "Only some starts reach its moments, and DFT often gives such a metal moments that the real one lacks, so this one's may not be real.", "It has no gap, as the valence and conduction bands overlap, by at least 0.08 eV.", "With spin–orbit coupling it has no gap, as the valence and conduction bands overlap by at least 0.13 eV. Without it there is none, as they overlap by at least 0.08 eV. The two overlaps come from different k-points, so a change in them needn't all be the coupling's."]}, "run_times": {"relaxation_and_ground_state": ["The learned potential PET-OMat, first guess at the structure, which DFT may not use (4 atoms): 10 s on 4 vCPUs (AMD EPYC).", "r²SCAN single point, 8 runs: from 4 s (4 atoms, 5×5×5 k-mesh, spin-polarised) to 21 s (8 atoms, 256 k-points, spin-polarised, light settings) on 4 vCPUs (AMD EPYC), summing to 71 s.", "r²SCAN single point (8 atoms, 864 k-points, spin-polarised): 15 s on 16 vCPUs (AMD EPYC).", "r²SCAN relaxation, 5 runs (4 atoms): from 11 s (8×8×8 k-mesh, spin-polarised, 2 steps) to 16 s (15×15×15 k-mesh, 4 steps) on 4 vCPUs (AMD EPYC), summing to 68 s.", "r²SCAN single point with band energies, 3 runs (8 atoms, 864 k-points, spin-polarised): from 15 s (bands at 26 k-points) to 46 s (bands at 663 k-points) on 16 vCPUs (AMD EPYC), summing to 88 s.", "r²SCAN single point with density of states (8 atoms, 196 k-points, 1,568-point k-mesh for the density of states, spin-polarised): 21 s on 16 vCPUs (AMD EPYC).", "r²SCAN+SOC single point with density of states (8 atoms, 196 k-points, 1,568-point k-mesh for the density of states): 65 s on 16 vCPUs (AMD EPYC).", "r²SCAN+SOC single point with band energies (8 atoms, 196 k-points, bands at 12 k-points): 26 s on 16 vCPUs (AMD EPYC).", "Together these used 67 vCPU-minutes."]}}